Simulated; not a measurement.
{"formula": "SnTe", "space_group": "Fm-3m", "property": "the optical frequencies, with the atoms that move in each", "method": {"name": "lattice dynamics at Γ, starting from the crystal as relaxed in BLYP", "program": "our DFT code", "run_in": "BLYP", "as_run": ["Our DFT code calculated the vibrations at Γ by perturbation theory in BLYP, for the relaxed crystal."], "by_quantity": ["highest phonon at Γ without LO–TO splitting: BLYP; negative for an imaginary frequency, so the structure is unstable in this method"], "in_general": "The harmonic frequencies at the zone centre of the primitive cell are calculated in the ground state's own method and magnetic order, for a metal or an insulator. They leave out the longitudinal shift, anharmonicity and the rest of the zone, so they can't show that a crystal is stable. Against 15 or more crystals' measurements, r²SCAN's and HSE06's highest frequency was typically 2 or 3% off, more if soft. Our DFT code gives the force constants, or VASP the forces on displaced atoms, from which our own scripts take them. The scripts impose the crystal's symmetry and the acoustic sum rule, and find the modes.", "caveats": ["An imaginary frequency means that in BLYP the crystal would distort along that vibration."]}, "notes": ["Our DFT code calculated the vibrations at Γ by perturbation theory in BLYP, for the relaxed crystal."], "caution": "Some of these results are doubtful; see the notes after them.", "values": {"lowest_optical_vibration_at_Γ_in_cm⁻¹": -67, "highest_vibration_at_Γ_without_the_longitudinal_shift_in_cm⁻¹": -67}, "structure": {"cell": {"a": 6.598}, "sites": [["Sn", "4a", 0, 0, 0], ["Te", "4b", 0.5, 0.5, 0.5]], "relaxed_in": "BLYP", "starting_structure": "a measured one from the Crystallography Open Database"}, "notes_on_the_results": {"notes": ["Optical vibrations at Γ in cm⁻¹: 67i (×3). Its kinetic energy is 52% Sn and 48% Te. In a polar crystal these are the transverse frequencies.", "An imaginary frequency means that in BLYP the crystal would distort along that vibration. Moving the atoms along the vibration at 67i cm⁻¹ would lower the space group to I4mm, R3m or Imm2, or further, depending on how its components are combined.", "With an imaginary vibration, no element's frequency in step with its copies is given, nor the root mean square of all."]}, "run_times": {"this_calculation": ["Our DFT code, BLYP DFPT Γ-point phonons with their ground state (2 atoms, 8×8×8 k-mesh): 19 s on 4 vCPUs (Intel Xeon)."]}}